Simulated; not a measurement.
{"series": "Permittivity and gap: anatase TiO₂ with n times 4 V for Ti and 1 Ti vacancy, in the lowest arrangement found, stress-free", "what_changes": "the share", "about": "These values are gathered from the members' own records, and the series may have further members that aren't given here. A pair of members is compared in the methods that have both. The methods disagree on it if two put it in opposite orders, each by more than any stated margin, and it's otherwise too close to tell if one is within that margin. Signs are counted likewise. A percentage is null where the mean size is within the margin. Agreement between methods doesn't show that they're right.", "quantities": [{"quantity": "1000 over the mean static permittivity", "methods_and_checks": [{"for": ["n = 0"], "about": "DFT in VASP at 0 K, in small ordered cells, from structures that the learned potential PET-MAD proposed. Each functional has its own relaxations. A ferroelectric cell's permittivity is that of one frozen domain. So a dopant or strain that makes it more polar can lower it here, and yet raise it at room temperature, by bringing the Curie point nearer. No such permittivity has a check against measurements. Of the checks against measurements that bear on such cells, r²SCAN+rVV10 passed 1 and missed 2, as the members' records say."}, {"for": ["n = 1 in 16 formula units, Ti₁₁V₄O₃₂", "n = 1 in 12 formula units, Ti₇V₄O₂₄"], "about": "DFT in VASP at 0 K, in small ordered cells, from structures that the learned potential PET-MAD proposed. Each functional has its own relaxations. A ferroelectric cell's permittivity is that of one frozen domain. So a dopant or strain that makes it more polar can lower it here, and yet raise it at room temperature, by bringing the Curie point nearer. No such permittivity has a check against measurements. Of the checks against measurements that bear on such cells, r²SCAN+rVV10 passed 1 and missed 3, as the members' records say. It missed the check of changes with doping and alloying. A doped cell is one arrangement in one shape of cell, either of which can decide the sign of a change."}], "members": [{"member": "n = 0", "r²SCAN+rVV10": 21.0, "PBEsol": 19.3, "LDA": 22.4}, {"member": "n = 1 in 16 formula units, Ti₁₁V₄O₃₂", "note": "As the cell repeats, its added V atoms form endless sheets of sites under 4 Å apart. By formal charges, its ions' shifts give a polarisation in µC/cm² of 8.8 in r²SCAN+rVV10, 10.6 in PBEsol and 9.2 in the LDA. Its own record lists a doubt.", "r²SCAN+rVV10": 13.0, "PBEsol": 10.4, "LDA": 15.1}, {"member": "n = 1 in 12 formula units, Ti₇V₄O₂₄", "note": "As the cell repeats, its added V atoms form endless sheets of sites under 4 Å apart. By formal charges, its ions' shifts give a polarisation in µC/cm² of 15.4 in r²SCAN+rVV10, 15.5 in PBEsol and 14.5 in the LDA. Its own record lists a doubt.", "r²SCAN+rVV10": 21.4, "PBEsol": 19.3, "LDA": 23.5}], "agreement": {"margin": 0.4, "all methods": {"on_each_member's_sign": {"agree": 3, "disagree": 0}, "on_each_pair's_order": {"agree": 2, "disagree": 0, "too_close_to_tell": 1}}, "PBEsol against r²SCAN+rVV10": {"on_each_member's_sign": {"agree": 3, "disagree": 0}, "on_each_pair's_order": {"agree": 2, "disagree": 0, "too_close_to_tell": 1}, "mean_difference": -2.13, "mean_absolute_difference_as_percent_of_the_mean_size": 11.6, "mean_absolute_difference_in_changes_between_members_as_percent_of_their_mean_size": 10.7}, "LDA against r²SCAN+rVV10": {"on_each_member's_sign": {"agree": 3, "disagree": 0}, "on_each_pair's_order": {"agree": 2, "disagree": 0, "too_close_to_tell": 1}, "mean_difference": 1.87, "mean_absolute_difference_as_percent_of_the_mean_size": 10.1, "mean_absolute_difference_in_changes_between_members_as_percent_of_their_mean_size": 8.3}}}, {"quantity": "the permittivity between fields of ±1 MV/cm along the most polarisable axis", "methods_and_checks": [{"for": ["n = 0"], "about": "DFT in VASP at 0 K, in small ordered cells, from structures that the learned potential PET-MAD proposed. Each functional has its own relaxations. Of the checks against measurements that bear on such cells, r²SCAN+rVV10 passed none and missed 1, as the members' records say."}, {"for": ["n = 1 in 16 formula units, Ti₁₁V₄O₃₂", "n = 1 in 12 formula units, Ti₇V₄O₂₄"], "about": "DFT in VASP at 0 K, in small ordered cells, from structures that the learned potential PET-MAD proposed. Each functional has its own relaxations. Of the checks against measurements that bear on such cells, r²SCAN+rVV10 passed none and missed 1, as the members' records say. A doped cell is one arrangement in one shape of cell, either of which can decide the sign of a change."}], "members": [{"member": "n = 0", "r²SCAN+rVV10": 57.3, "PBEsol": 62.6, "LDA": 53.1}, {"member": "n = 1 in 16 formula units, Ti₁₁V₄O₃₂", "note": "As the cell repeats, its added V atoms form endless sheets of sites under 4 Å apart. Its own record lists a doubt.", "r²SCAN+rVV10": 76.1, "PBEsol": 81.6, "LDA": 66.2}, {"member": "n = 1 in 12 formula units, Ti₇V₄O₂₄", "note": "As the cell repeats, its added V atoms form endless sheets of sites under 4 Å apart. Its own record lists a doubt.", "r²SCAN+rVV10": 63.3, "PBEsol": 69.1, "LDA": 57.1}], "agreement": {"margin": 2.0, "all methods": {"on_each_member's_sign": {"agree": 3, "disagree": 0}, "on_each_pair's_order": {"agree": 3, "disagree": 0}}, "PBEsol against r²SCAN+rVV10": {"on_each_member's_sign": {"agree": 3, "disagree": 0}, "on_each_pair's_order": {"agree": 3, "disagree": 0}, "mean_difference": 5.53, "mean_absolute_difference_as_percent_of_the_mean_size": 8.4, "mean_absolute_difference_in_changes_between_members_as_percent_of_their_mean_size": 2.7}, "LDA against r²SCAN+rVV10": {"on_each_member's_sign": {"agree": 3, "disagree": 0}, "on_each_pair's_order": {"agree": 3, "disagree": 0}, "mean_difference": -6.77, "mean_absolute_difference_as_percent_of_the_mean_size": 10.3, "mean_absolute_difference_in_changes_between_members_as_percent_of_their_mean_size": 30.3}}}, {"quantity": "the gap, in eV", "methods_and_checks": [{"for": ["n = 0"], "about": "DFT in VASP at 0 K, in small ordered cells, from structures that the learned potential PET-MAD proposed. Each functional has its own relaxations, but for the hybrids and any G₀W₀, which are on the r²SCAN+rVV10 structures. Of the checks against measurements that bear on such cells, HSE06 passed 1 and missed none, as the members' records say."}, {"for": ["n = 1 in 16 formula units, Ti₁₁V₄O₃₂", "n = 1 in 12 formula units, Ti₇V₄O₂₄"], "about": "DFT in VASP at 0 K, in small ordered cells, from structures that the learned potential PET-MAD proposed. Each functional has its own relaxations, but for the hybrids and any G₀W₀, which are on the r²SCAN+rVV10 structures. Of the checks against measurements that bear on such cells, HSE06 passed 1 and missed none, as the members' records say. A doped cell is one arrangement in one shape of cell, either of which can decide the sign of a change."}], "members": [{"member": "n = 0", "r²SCAN+rVV10": 2.55, "PBEsol": 2.14, "LDA": 2.11, "HSE06": 3.69, "dielectric-dependent hybrid": 3.5, "G₀W₀": 3.91}, {"member": "n = 1 in 16 formula units, Ti₁₁V₄O₃₂", "note": "As the cell repeats, its added V atoms form endless sheets of sites under 4 Å apart. Its own record lists a doubt.", "r²SCAN+rVV10": 2.13, "PBEsol": 1.8, "LDA": 1.73, "HSE06": 3.25, "dielectric-dependent hybrid": 3.11}, {"member": "n = 1 in 12 formula units, Ti₇V₄O₂₄", "note": "As the cell repeats, its added V atoms form endless sheets of sites under 4 Å apart. Its own record lists a doubt.", "r²SCAN+rVV10": 2.14, "PBEsol": 1.85, "LDA": 1.75, "HSE06": 3.25, "dielectric-dependent hybrid": 3.12}], "agreement": {"margin": 0.02, "all methods": {"on_each_member's_sign": {"agree": 3, "disagree": 0}, "on_each_pair's_order": {"agree": 2, "disagree": 0, "too_close_to_tell": 1}}, "PBEsol against r²SCAN+rVV10": {"on_each_member's_sign": {"agree": 3, "disagree": 0}, "on_each_pair's_order": {"agree": 2, "disagree": 0, "too_close_to_tell": 1}, "mean_difference": -0.343, "mean_absolute_difference_as_percent_of_the_mean_size": 15.1, "mean_absolute_difference_in_changes_between_members_as_percent_of_their_mean_size": 28.6}, "LDA against r²SCAN+rVV10": {"on_each_member's_sign": {"agree": 3, "disagree": 0}, "on_each_pair's_order": {"agree": 2, "disagree": 0, "too_close_to_tell": 1}, "mean_difference": -0.41, "mean_absolute_difference_as_percent_of_the_mean_size": 18.0, "mean_absolute_difference_in_changes_between_members_as_percent_of_their_mean_size": 11.9}, "HSE06 against r²SCAN+rVV10": {"on_each_member's_sign": {"agree": 3, "disagree": 0}, "on_each_pair's_order": {"agree": 2, "disagree": 0, "too_close_to_tell": 1}, "mean_difference": 1.12, "mean_absolute_difference_as_percent_of_the_mean_size": 49.4, "mean_absolute_difference_in_changes_between_members_as_percent_of_their_mean_size": 7.1}, "dielectric-dependent hybrid against r²SCAN+rVV10": {"on_each_member's_sign": {"agree": 3, "disagree": 0}, "on_each_pair's_order": {"agree": 2, "disagree": 0, "too_close_to_tell": 1}, "mean_difference": 0.97, "mean_absolute_difference_as_percent_of_the_mean_size": 42.7, "mean_absolute_difference_in_changes_between_members_as_percent_of_their_mean_size": 7.1}}}]}